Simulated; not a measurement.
{"formula": "AgSc2S4", "space_group": "Fd-3m", "property": "plasma frequency and Fermi velocity", "method": {"name": "r²SCAN", "program": "The DFT code and BoltzTraP2 26.3.1", "known_error": "In our tests on 28 metals, its plasma frequencies missed the measured ones by 13% in the median and were mostly too high, most of all in the magnets Fe and FeSn, at 1.7 and 2.6 times the measured."}, "notes": ["BoltzTraP2 interpolated the bands from 72 irreducible k-points. The sums over the Fermi surface are at 300 K, without spin–orbit coupling. The plasma frequency is Drude's, unscreened. All electrons are taken to have one mean free path λ, which isn't calculated. Correlations that make electrons heavier are left out."], "values": {"plasma_frequency_eV": 2.58, "rms_fermi_velocity_1e5_m_per_s": 3.67, "resistivity_times_mean_free_path_1e-16_ohm_m2": 28.2}, "structure": {"origin_choice": 2, "cell": {"a": 10.68}, "sites": [["Ag", "8a", 0.125, 0.125, 0.125], ["Sc", "16d", 0.5, 0.5, 0.5], ["S", "32e", 0.2594, 0.2594, 0.2594]], "relaxed_in": "r²SCAN", "starting_structure": "a calculated one from the Alexandria database"}, "ground_state": {"method": "r²SCAN", "program": "dft", "energy_above_hull_meV_per_atom": 75, "magnetic_order": "none"}, "notes_on_the_results": {"notes": ["On their own k-mesh, these sums have 0.41 states per eV and atom at the Fermi level."]}, "run_times": {"this_property": ["r²SCAN single point with band energies, 2 runs (14 atoms, 6×6×6 k-mesh): 13 s (bands at 16 k-points) and 17 s (bands at 35 k-points) on 4 vCPUs (AMD EPYC).", "r²SCAN single point with band energies, 3 runs (14 atoms, 6×6×6 k-mesh): from 10 s (bands at 72 k-points) to 20 s (bands at 320 k-points) on 16 vCPUs (AMD EPYC), summing to 48 s.", "BoltzTraP2, band interpolation and Boltzmann transport, 3 runs (14 atoms, 5 bands): from 4 s (16 irreducible k-points) to 4 s (72 irreducible k-points) on 4 vCPUs (AMD EPYC), summing to 12 s.", "Together these used 16 vCPU-minutes."]}}